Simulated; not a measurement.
{"formula": "HoAu2", "space_group": "I4/mmm", "property": "surface energy and work function", "of": {"face": "(1 1 0)", "termination": "HoAu2, with HoAu2 at 2.62 Å beneath it as cut"}, "method": {"name": "r²SCAN on a slab", "program": "our DFT code", "known_error": "In our r²SCAN tests, work functions were 0.2 eV too low on average and up to 0.7 (37 faces of 16 crystals), and five elements' mean surface energies within 21% of measurement; compounds' are untested."}, "notes": ["The surface stress is rough: in our test on one face of a metal, it went from 0.8 to 1.9 N/m with the mesh and the thickness.", "The cut breaks 17.1 Ho–Au (3.00 Å), 8.5 Au–Au (3.03 Å) and 8.5 Ho–Ho (3.70 Å) bonds per nm², for the two new faces together.", "The slab is bare and stoichiometric. A learned potential (PET-OMat) chose its cut and starting positions, from which r²SCAN relaxed it. A reconstruction may have been missed, and no other thickness was tried.", "The values leave out spin–orbit coupling.", "The remaining notes are on the crystal's structure and ground state.", "Ho is calculated as trivalent, with its 4f electrons held in the core, so their moment and levels are left out. Its PAW file is pslibrary's, regenerated with an added f projector that was set by agreement with VASP.", "The ground state's values with spin–orbit coupling are our DFT code's without it, plus the changes that VASP finds in r²SCAN, since our DFT code can't add it with our PAW files that hold 4f electrons in the core."], "values": {"surface_energy_J_per_m2": 1.05, "work_function_eV": 3.86, "tensile_surface_stress_averaged_over_directions_N_per_m": 1.7, "outer_atoms_move_out_from_slab_middle_A": {"Ho": 0.02, "Au": -0.05}}, "structure": {"cell": {"a": 3.701, "c": 8.955}, "sites": [["Ho", "2a", 0, 0, 0], ["Au", "4e", 0, 0, 0.3352]], "relaxed_in": "r²SCAN", "starting_structure": "a measured one from the Crystallography Open Database", "slab": {"atoms": 18, "thickness_A": 15.7, "surface_cell": {"a": 5.19, "b": 5.19, "gamma": 119.4}}}, "ground_state": {"method": "r²SCAN", "program": "our DFT code", "energy_above_hull_meV_per_atom": 0, "magnetic_order_without_4f_moments": "none"}, "run_times": {"this_property": ["The learned potential PET-OMat, first guess at the structure, which DFT may not use (3 atoms): 9 s on 4 vCPUs (Intel Xeon).", "The learned potential PET-OMat, screening and relaxations of candidate slabs, 3 runs (at most 112 atoms): from 15 s (1 face) to 54 s (12 faces) on 16 vCPUs (AMD EPYC), summing to 88 s.", "Our DFT code, r²SCAN relaxation in a fixed cell, 2 runs (cell with vacuum): 19 s (18 atoms, 49 k-points, 3 steps) and 23 s (15 atoms, 100 k-points, 4 steps) on 16 vCPUs (Intel Xeon).", "Our DFT code, r²SCAN relaxation in a fixed cell (9 atoms, 100 k-points, cell with vacuum, 4 steps): 20 s on 4 vCPUs (Intel Xeon).", "Our DFT code, r²SCAN single point, 2 runs (cell with vacuum): 36 s (18 atoms, 121 k-points) and 1.8 min (15 atoms, 225 k-points) on 16 vCPUs (Intel Xeon).", "Our DFT code, r²SCAN single point, 4 runs: from 16 s (3 atoms, 15×15×15 k-mesh) to 36 s (3 atoms, 4,275 k-points) on 4 vCPUs (Intel Xeon), summing to 1.7 min.", "Together these used 81 vCPU-minutes.", "These runs were for 3 cuts of its faces together."]}}